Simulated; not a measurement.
{"formula": "Sc3Fe", "space_group": "Immm", "property": "altermagnetism and spin splitting", "method": {"name": "r²SCAN", "program": "dft", "known_error": "Its classing of a given order agreed with a second analysis for all 137 antiferromagnets in our tests, so it is as sure as the calculated order and structure."}, "notes": ["In the calculated order, spins are parallel out to 3.29 Å, and opposed in all of the Fe–Fe pairs at 5.01 Å and in half at 5.82 Å. The real crystal's pattern can be another.", "The remaining notes are on the crystal's structure and ground state.", "r²SCAN puts the magnetic metals Cr, Fe and Co too low in energy beside many of their compounds, so one that has been made can seem unstable, most of all where that element is among its competing phases.", "r²SCAN can give a metal moments that are too large, or that the real one lacks, and can choose the wrong order."], "caution": "The crystal's structure or ground state is in some doubt; see the notes after the results.", "structure": {"cell": {"a": 3.286, "b": 5.006, "c": 9.978}, "sites": [["Sc", "2a", 0, 0, 0], ["Sc", "4j", 0.5, 0, 0.2963], ["Fe", "2c", 0.5, 0.5, 0]], "relaxed_in": "r²SCAN", "starting_structure": "a calculated one from the Alexandria database"}, "values": {"is_altermagnet": false, "largest_spin_moment_within_a_sphere_μB": 2.03}, "ground_state": {"method": "r²SCAN", "program": "dft", "energy_above_hull_meV_per_atom": 123, "magnetic_order": "antiferromagnetic"}, "notes_on_the_results": {"notes": ["It isn't an altermagnet, since a translation takes one spin's atoms to the other's, which makes the two spins' bands the same at every k-point. None of the orders that were searched is one.", "The remaining notes are on the crystal's structure and ground state.", "Another structure of this formula, one built by analogy in space group Pnma, lies 27 meV per atom below the crystal.", "In its magnetic order, a distortion strains the crystal by up to 0.7% and shifts atoms by up to 0.02 Å, which is averaged out in the structure that is given."]}}